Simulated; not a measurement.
{"formula": "C34H32N4O8Zn2", "space_group": "P-1", "property": "electric field gradients and quadrupole couplings", "method": {"name": "r²SCAN+rVV10", "program": "dft", "known_error": "In our tests on 74 crystals, 83 quadrupole couplings of various elements lay typically 10% from the measured ones, and within 25% four times in five, though small ones can be far off."}, "notes": ["The gradients are for atoms at rest. Vzz is the tensor's principal value of largest size. A coupling is the size of eQVzz/h, for the isotope's tabulated quadrupole moment Q (Stone, IAEA, INDC(NDS)-0833, 2021). A site's number counts its element's sites in the structure's order.", "Our tests had no ²H, and no ¹⁴N in a molecule. Where water or a CH₃, NH₃ or NH₄ group turns, a measured coupling is an average, and can be far smaller.", "The remaining notes are on the crystal's structure and ground state.", "The gap in r²SCAN+rVV10 is typically 20 to 30% too narrow, by our tests."], "caution": "Some of these results are doubtful; see the notes after them.", "values": {"sites": {"N1": {"Vzz_1e21_V_per_m2": -10.9, "asymmetry": 0.08, "Vzz_axis": "at 71° to its shortest bond (to C)", "isotope": "14N", "quadrupole_coupling_size_MHz": 5.38, "highest_NQR_line_MHz": 4.14}, "N2": {"Vzz_1e21_V_per_m2": -6.5, "asymmetry": 0.14, "Vzz_axis": "at 59° to its shortest bond (to C)", "isotope": "14N", "quadrupole_coupling_size_MHz": 3.21, "highest_NQR_line_MHz": 2.52}, "H1": {"Vzz_1e21_V_per_m2": 2.53, "asymmetry": 0.06, "isotope": "2H", "quadrupole_coupling_size_MHz": 0.175, "highest_NQR_line_MHz": 0.134}, "H2": {"Vzz_1e21_V_per_m2": 2.63, "asymmetry": 0.05, "isotope": "2H", "quadrupole_coupling_size_MHz": 0.182, "highest_NQR_line_MHz": 0.139}, "H3": {"Vzz_1e21_V_per_m2": 2.83, "asymmetry": 0.08, "isotope": "2H", "quadrupole_coupling_size_MHz": 0.196, "highest_NQR_line_MHz": 0.151}, "H4": {"Vzz_1e21_V_per_m2": 2.46, "asymmetry": 0.04, "isotope": "2H", "quadrupole_coupling_size_MHz": 0.17, "highest_NQR_line_MHz": 0.13}, "H5": {"Vzz_1e21_V_per_m2": 2.88, "asymmetry": 0.09, "isotope": "2H", "quadrupole_coupling_size_MHz": 0.199, "highest_NQR_line_MHz": 0.153}, "H6": {"Vzz_1e21_V_per_m2": 2.55, "asymmetry": 0.06, "isotope": "2H", "quadrupole_coupling_size_MHz": 0.176, "highest_NQR_line_MHz": 0.135}, "H7": {"Vzz_1e21_V_per_m2": 2.68, "asymmetry": 0.04, "isotope": "2H", "quadrupole_coupling_size_MHz": 0.186, "highest_NQR_line_MHz": 0.141}, "H8": {"Vzz_1e21_V_per_m2": 2.86, "asymmetry": 0.06, "isotope": "2H", "quadrupole_coupling_size_MHz": 0.197, "highest_NQR_line_MHz": 0.151}, "H9": {"Vzz_1e21_V_per_m2": 2.9, "asymmetry": 0.05, "isotope": "2H", "quadrupole_coupling_size_MHz": 0.2, "highest_NQR_line_MHz": 0.153}, "H10": {"Vzz_1e21_V_per_m2": 2.7, "asymmetry": 0.05, "isotope": "2H", "quadrupole_coupling_size_MHz": 0.186, "highest_NQR_line_MHz": 0.142}, "H11": {"Vzz_1e21_V_per_m2": 2.67, "asymmetry": 0.02, "isotope": "2H", "quadrupole_coupling_size_MHz": 0.185, "highest_NQR_line_MHz": 0.139}, "H12": {"Vzz_1e21_V_per_m2": 2.73, "asymmetry": 0.06, "isotope": "2H", "quadrupole_coupling_size_MHz": 0.189, "highest_NQR_line_MHz": 0.145}, "H13": {"Vzz_1e21_V_per_m2": 2.72, "asymmetry": 0.05, "isotope": "2H", "quadrupole_coupling_size_MHz": 0.188, "highest_NQR_line_MHz": 0.143}, "H14": {"Vzz_1e21_V_per_m2": 2.69, "asymmetry": 0.03, "isotope": "2H", "quadrupole_coupling_size_MHz": 0.186, "highest_NQR_line_MHz": 0.141}, "H15": {"Vzz_1e21_V_per_m2": 2.86, "asymmetry": 0.06, "isotope": "2H", "quadrupole_coupling_size_MHz": 0.198, "highest_NQR_line_MHz": 0.151}, "H16": {"Vzz_1e21_V_per_m2": 2.83, "asymmetry": 0.09, "isotope": "2H", "quadrupole_coupling_size_MHz": 0.195, "highest_NQR_line_MHz": 0.151}, "Zn": {"Vzz_1e21_V_per_m2": 2.93, "asymmetry": 0.33, "isotope": "67Zn", "quadrupole_coupling_size_MHz": 8.63, "highest_NQR_line_MHz": 2.54}, "C1": {"Vzz_1e21_V_per_m2": 2.12, "asymmetry": 0.29}, "C2": {"Vzz_1e21_V_per_m2": 1.99, "asymmetry": 0.3}, "C3": {"Vzz_1e21_V_per_m2": 1.85, "asymmetry": 0.67}, "C4": {"Vzz_1e21_V_per_m2": 3.9, "asymmetry": 0.44}, "C5": {"Vzz_1e21_V_per_m2": 2.77, "asymmetry": 0.88}, "C6": {"Vzz_1e21_V_per_m2": 3.65, "asymmetry": 0.43}, "C7": {"Vzz_1e21_V_per_m2": 2.55, "asymmetry": 0.25}, "C8": {"Vzz_1e21_V_per_m2": 3.09, "asymmetry": 0.15}, "C9": {"Vzz_1e21_V_per_m2": 3.16, "asymmetry": 0.1}, "C10": {"Vzz_1e21_V_per_m2": 0.87, "asymmetry": 0.83}, "C11": {"Vzz_1e21_V_per_m2": 3.07, "asymmetry": 0.17}, "C12": {"Vzz_1e21_V_per_m2": 2.69, "asymmetry": 0.39}, "C13": {"Vzz_1e21_V_per_m2": 2.91, "asymmetry": 0.2}, "C14": {"Vzz_1e21_V_per_m2": 2.1, "asymmetry": 0.57}, "C15": {"Vzz_1e21_V_per_m2": 3.04, "asymmetry": 0.8}, "C16": {"Vzz_1e21_V_per_m2": 4.08, "asymmetry": 0.05}, "C17": {"Vzz_1e21_V_per_m2": 2.92, "asymmetry": 0.11}, "O1": {"Vzz_1e21_V_per_m2": -11.2, "asymmetry": 0.85, "isotope": "17O", "quadrupole_coupling_size_MHz": 6.91, "highest_NQR_line_MHz": 1.87}, "O2": {"Vzz_1e21_V_per_m2": -10.6, "asymmetry": 0.9, "isotope": "17O", "quadrupole_coupling_size_MHz": 6.58, "highest_NQR_line_MHz": 1.77}, "O3": {"Vzz_1e21_V_per_m2": -10.8, "asymmetry": 0.89, "isotope": "17O", "quadrupole_coupling_size_MHz": 6.69, "highest_NQR_line_MHz": 1.8}, "O4": {"Vzz_1e21_V_per_m2": -11.6, "asymmetry": 0.83, "isotope": "17O", "quadrupole_coupling_size_MHz": 7.17, "highest_NQR_line_MHz": 1.95}}}, "structure": {"cell": {"a": 7.748, "b": 10.185, "c": 10.252, "alpha": 91.76, "beta": 107.42, "gamma": 106.31}, "sites": [["N", "2i", 0.1339, 0.0297, 0.1364], ["N", "2i", 0.2737, 0.8369, 0.5912], ["H", "2i", 0.0378, 0.8202, 0.0494], ["H", "2i", 0.0425, 0.8669, 0.8188], ["H", "2i", 0.0533, 0.9191, 0.5625], ["H", "2i", 0.1176, 0.893, 0.2886], ["H", "2i", 0.1103, 0.5234, 0.0902], ["H", "2i", 0.156, 0.0457, 0.875], ["H", "2i", 0.1787, 0.0718, 0.3442], ["H", "2i", 0.1801, 0.6699, 0.9123], ["H", "2i", 0.2274, 0.2764, 0.8969], ["H", "2i", 0.2711, 0.9139, 0.0565], ["H", "2i", 0.2787, 0.3267, 0.2297], ["H", "2i", 0.2648, 0.1618, 0.6405], ["H", "2i", 0.383, 0.794, 0.2882], ["H", "2i", 0.4655, 0.4297, 0.37], ["H", "2i", 0.4845, 0.2285, 0.081], ["H", "2i", 0.4915, 0.2299, 0.3736], ["Zn", "2i", 0.1003, 0.6426, 0.5214], ["C", "2i", 0.054, 0.9527, 0.8912], ["C", "2i", 0.128, 0.9217, 0.0371], ["C", "2i", 0.2008, 0.997, 0.277], ["C", "2i", 0.2049, 0.4616, 0.3529], ["C", "2i", 0.2067, 0.9442, 0.5959], ["C", "2i", 0.2482, 0.4333, 0.6996], ["C", "2i", 0.2554, 0.5654, 0.09], ["C", "2i", 0.2946, 0.6497, -0.0077], ["C", "2i", 0.3252, 0.0779, 0.6393], ["C", "2i", 0.3411, 0.4313, 0.2851], ["C", "2i", 0.3741, 0.3207, 0.9021], ["C", "2i", 0.3984, 0.5318, 0.1902], ["C", "2i", 0.4085, 0.0097, 0.3214], ["C", "2i", 0.4132, 0.4087, 0.8057], ["C", "2i", 0.4614, 0.8599, 0.6324], ["C", "2i", 0.4791, 0.8984, 0.3195], ["C", "2i", 0.4818, 0.7069, -0.0042], ["O", "2i", 0.0797, 0.359, 0.3688], ["O", "2i", 0.1039, 0.3294, 0.6461], ["O", "2i", 0.2322, 0.5856, 0.395], ["O", "2i", 0.2624, 0.5542, 0.6698]], "relaxed_in": "r²SCAN+rVV10", "starting_structure": "a measured one from the Crystallography Open Database"}, "ground_state": {"method": "r²SCAN+rVV10", "program": "dft", "energy_above_hull_meV_per_atom": 169, "magnetic_order": "none"}, "notes_on_the_results": {"notes": ["By Löwdin's projections, N1's p orbital along the axis of Vzz holds 1.68 electrons, and the two across it 1.12 each on average; N2's p orbital along the axis of Vzz holds 1.59 electrons, and the two across it 1.20 each on average. These counts move charge from anions to cations, so they compare only between sites with like neighbours, and to about 0.03 electron. In our tests such counts followed large changes of a gradient, but not always those of about 10%.", "Where the asymmetry is near 1, Vzz's sign and axis say little."]}, "run_times": {"this_property": ["r²SCAN+rVV10 single point with electric field gradients (80 atoms, 60 k-points): 41 s on 16 vCPUs (AMD EPYC).", "r²SCAN+rVV10 single point (80 atoms, 60 k-points): 74 s on 16 vCPUs (AMD EPYC).", "Together these used 31 vCPU-minutes."]}}